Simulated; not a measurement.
{"formula": "Pr3TaO7", "space_group": "Cmcm", "property": "orbital make-up of the electronic states", "method": {"name": "r²SCAN, with Löwdin's projections of the states", "program": "our DFT code", "known_error": "In our tests on 61 crystals, our DFT code and VASP agreed within 0.05 eV on a centre and 1 point on a share nine times in ten, but another choice of orbitals often changes a share by 10 to 60% of itself, and typically moves a centre by 0.1 eV, or by 0.3 for an early metal's d and 0.7 for a metal's p."}, "notes": ["Our DFT code projects the states on free atoms' orbitals, made orthogonal by Löwdin's method, and our own script averages over energy, so counts and shares are approximate.", "A shell's centre is the mean energy of the middle 80% of its filled states, over all its element's atoms, and its marks are the means around their 10% and 90% points. Its count includes its share of the bonds, so a formally empty shell has one too.", "What a shell has below the lowest energy that is counted, as in the 2s bands of N, O and F, is left out, so its count can be short.", "Energies are from the valence-band top, and states are counted down to −12 eV. A shell may have gaps between its marks, so its centre is a mean and needn't be a level. Weight in a distant band can pull a mark far out, and the centre too.", "The shares of the highest filled and the lowest empty state are means over any states that are degenerate with them. Those within 0.3 eV can differ, since a flatter band nearby can outweigh that state.", "The rest of the states lies in shells that aren't named, such as most elements' outer s, or in no orbital, as between the atoms. Most metals' empty p shells aren't projected on, so their neighbours' counts and shares take in part of that weight.", "The d shell of Pr is wide enough to take in part of the neighbours' states, so its weight in the filled states can be too high.", "These states are calculated without spin–orbit coupling, which would split Ta 5d.", "The remaining notes are on the crystal's structure and ground state.", "A real form can lie above another if it is made at high pressure or temperature. DFT can also misrank two forms, as r²SCAN puts rutile above anatase, and hcp Co above bcc.", "Pr is calculated as trivalent, with its 4f electrons held in the core, so their moment and levels are left out. Its PAW file is pslibrary's, regenerated with an added f projector that was set by agreement with VASP.", "Pr's filled 4f level can really lie above the anions' bands, and narrow the gap greatly.", "The gap in r²SCAN is usually too narrow, unless a real 4f level lies inside it.", "The ground state's values with spin–orbit coupling are our DFT code's without it, plus the changes that VASP finds in r²SCAN, since our DFT code can't add it with our PAW files that hold 4f electrons in the core."], "caution": "The crystal's structure or ground state is in some doubt; see the notes after the results.", "values": {"filled_shells": {"Pr 5d": {"electrons_per_atom": 1.2, "centre_eV": -2.28, "lower_mark_eV": -3.8, "upper_mark_eV": -1.0}, "Ta 5d": {"electrons_per_atom": 2.3, "centre_eV": -3.66, "lower_mark_eV": -4.8, "upper_mark_eV": -2.1}, "O 2p": {"electrons_per_atom": 4.9, "centre_eV": -1.88, "lower_mark_eV": -3.8, "upper_mark_eV": -0.6}}, "shares_within_0.3_eV_of_the_valence_band_top_percent": {"O 2p": 94, "Pr 5d": 2, "the rest": 4}, "shares_within_0.3_eV_of_the_conduction_band_bottom_percent": {"Ta 5d": 69, "O 2p": 19, "Pr 5d": 10, "the rest": 2}, "shares_of_the_highest_filled_state_percent": {"O 2p": 96, "Pr 5d": 1, "the rest": 4}, "shares_of_the_lowest_empty_state_percent": {"Ta 5d": 70, "O 2p": 19, "Pr 5d": 9, "the rest": 1}}, "structure": {"cell": {"a": 11.088, "b": 7.55, "c": 7.718}, "sites": [["Pr", "4a", 0, 0, 0], ["Pr", "8g", 0.2256, 0.2989, 0.25], ["Ta", "4b", 0, 0.5, 0], ["O", "4c", 0, 0.4327, 0.25], ["O", "8g", 0.1308, 0.0241, 0.25], ["O", "16h", 0.1251, 0.3148, 0.535]], "relaxed_in": "r²SCAN", "starting_structure": "a calculated one from the Materials Project"}, "ground_state": {"method": "r²SCAN", "program": "our DFT code", "energy_above_hull_meV_per_atom": 6, "magnetic_order_without_4f_moments": "none"}, "notes_on_the_results": {"notes": ["The remaining notes are on the crystal's structure and ground state.", "The crystal lies 6 meV per atom above another structure of this formula, one built by analogy with a form of Nd₃TaO₇, in space group Pnma."]}, "run_times": {"this_property": ["Our DFT code, r²SCAN single point with density of states (22 atoms, 4×4×4 k-mesh, 567-point k-mesh for the density of states): 34 s on 16 vCPUs (AMD EPYC)."]}}